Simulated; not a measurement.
{"formula": "Ac2MgH8", "space_group": "Imm2", "property": "band gap", "method": {"name": "HSE06, without phonons or spin–orbit coupling, but for the values that name the coupling", "program": "dft", "known_error": "In our tests on 150 semiconductors to which it gave 1 to 4 eV, HSE06 missed the measured gap by 0.3 eV on average, and was up to about 1 eV too narrow in ionic ones."}, "notes": ["HSE06's band edges were sought on its k-mesh, at points where the ground state's bands lie at or near their edges, and where its own levels pointed to a narrower gap. So a place that symmetry doesn't fix is usually taken from those bands, and is only rough.", "The change that spin–orbit coupling makes to the gap is from HSE06 made self-consistent with it.", "Coordinates of k are in the reciprocal axes of the conventional cell."], "structure": {"cell": {"a": 5.232, "b": 11.904, "c": 4.242}, "sites": [["Ac", "4d", 0, 0.3281, 0], ["Mg", "2a", 0, 0, 0.1136], ["H", "4c", 0.2501, 0, 0.4703], ["H", "4d", 0, 0.2055, 0.4965], ["H", "8e", 0.2416, 0.1293, 0.0026]], "relaxed_in": "r²SCAN", "starting_structure": "a calculated one from the Alexandria database"}, "values": {"band_gap_eV": 2.89, "gap_type": "indirect", "valence_top_at": "near k = (0.28, 1, 0)", "conduction_bottom_at": "near k = (0, 1, 0.33)", "least_direct_gap_eV": 3.46, "least_direct_gap_at": "Γ", "band_gap_with_spin_orbit_eV": 2.89, "least_direct_gap_with_spin_orbit_eV": 3.44}, "ground_state": {"method": "r²SCAN", "program": "dft", "energy_above_hull_meV_per_atom": 32, "band_gap_eV": 2.5, "band_gap_with_spin_orbit_eV": 2.5, "magnetic_order": "none"}, "run_times": {"this_property": ["HSE06 single point with band energies, 2 runs (11 atoms): 13 s (32 k-points, bands at 2 k-points) and 18 s (72 k-points, bands at 4 k-points) on 16 vCPUs (Intel Xeon).", "HSE06+SOC single point with band energies (11 atoms, 32 k-points, bands at 2 k-points): 6.5 min on 16 vCPUs (Intel Xeon).", "Together these used 1.9 vCPU-hours."]}}